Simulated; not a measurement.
{"formula": "CsCuHfTe3", "space_group": "P2_1/m", "property": "relaxed structure and formation energy", "method": {"name": "r²SCAN+rVV10", "program": "dft"}, "notes": ["A learned potential took the relaxation's first steps, and DFT finished it. No distortion of lower symmetry was looked for, except any that an order of spins or orbitals brings, so the crystal may be unstable against one.", "The values with spin–orbit coupling rest on a further run, with no atom moved. All the others leave it out.", "The hull is built from a list of measured and predicted phases of these elements, in the same method. Most of those were relaxed by a learned potential and then loosely by DFT, which in a few left the potential's cell as it was.", "In our tests the cohesive energies of 22 transition metals missed by 0.4 eV per atom on average, and a compound carries its elements' errors in proportion.", "A label such as Te1 counts that element's sites, in the structure's order.", "The formation energy is relative to bcc Cs, fcc Cu, hcp Hf and trigonal Te.", "Our list of phases has no other structure of this formula, so none was compared.", "Its two gaps alone don't show whether spin–orbit coupling has inverted the bands.", "r²SCAN+rVV10 puts Cu's and Ag's filled d levels too high, so such a compound's gap is typically 0.6 to 1.1 eV too narrow, and can close.", "With spin–orbit coupling a gap in r²SCAN+rVV10 is usually too narrow, unless the bands are inverted, so it needn't be nearer the real one than the gap without."], "caution": "Some of these results are doubtful; see the notes after them.", "structure": {"cell": {"a": 9.854, "b": 4.152, "c": 10.631, "beta": 115.29}, "sites": [["Cs", "2e", 0.2391, 0.25, 0.2631], ["Cu", "2e", 0.084, 0.25, 0.6014], ["Hf", "2e", 0.6943, 0.25, 0.1658], ["Te", "2e", 0.1151, 0.25, 0.858], ["Te", "2e", 0.5245, 0.25, 0.8583], ["Te", "2e", 0.7865, 0.25, 0.4531]], "relaxed_in": "r²SCAN+rVV10", "before_relaxation": {"source": "a calculated one from the Alexandria database", "space_group": "P2_1/m", "cell": {"a": 10.011, "b": 4.19, "c": 10.886, "beta": 116.11}, "sites": [["Cs", "2e", 0.2383, 0.25, 0.2608], ["Cu", "2e", 0.087, 0.25, 0.6021], ["Hf", "2e", 0.6936, 0.25, 0.1695], ["Te", "2e", 0.1188, 0.25, 0.8547], ["Te", "2e", 0.5261, 0.25, 0.8629], ["Te", "2e", 0.7863, 0.25, 0.4535]]}}, "values": {"formation_energy_eV_per_atom": -0.926, "energy_above_hull_meV_per_atom": 0, "cohesive_energy_eV_per_atom": 4.11, "band_gap_eV": 0.23, "gap_is_direct": false, "least_direct_gap_eV": 0.26, "density_g_per_cm3": 6.4, "volume_Å3_per_atom": 32.77, "magnetic_order": "none", "formation_energy_with_spin_orbit_eV_per_atom": -0.919, "band_gap_with_spin_orbit_eV": 0.11, "least_direct_gap_with_spin_orbit_eV": 0.15, "dimensions_of_bonding": 3, "is_polar": false, "nearest_neighbours_Å": {"Cu–Te": 2.61, "Hf–Te": 2.79, "Cs–Te": 3.74}, "neighbours": {"Cs": "7 Te at 3.74 to 3.94 Å", "Cu": "4 Te (1 at 2.61, 2 at 2.63 and 1 at 2.67 Å), 2 Cu at 2.94 Å and 2 Hf at 3.25 Å [CuTe₄ tetrahedron, angles 103 to 113°]", "Hf": "6 Te at 2.79 to 2.97 Å and 2 Cu at 3.25 Å [HfTe₆ octahedron, angles 82 to 100°]", "Te1": "1 Cu at 2.61 Å, 2 Hf at 2.88 Å and 3 Cs (2 at 3.78 and 1 at 3.94 Å)", "Te2": "3 Hf (2 at 2.92 and 1 at 2.97 Å) and 2 Cs at 3.74 Å", "Te3": "3 Cu (2 at 2.63 and 1 at 2.67 Å), 1 Hf at 2.79 Å and 2 Cs at 3.76 Å"}, "lowest_mixture_of_other_formulas": [{"formula": "Cs2Cu2HfTe4", "space_group": "P4_2/mcm", "share_of_atoms": 0.75, "formation_energy_eV_per_atom": -0.881, "structure_is_from": "our own calculations"}, {"formula": "HfTe2", "space_group": "P-3m1", "share_of_atoms": 0.25, "formation_energy_eV_per_atom": -0.981, "structure_is_from": "the Materials Project"}], "energy_above_that_mixture_meV_per_atom": -20}, "notes_on_the_results": {"notes": ["With a gap as narrow as this crystal's, r²SCAN+rVV10 can put the wrong valley lowest, as it does in Ge.", "Through its 4 Te, Cu shares edges with 2 Cu and 2 Hf, and corners with 2 Cu (Cu–Te–Cu 104°) and 1 Hf. Through its 6 Te, Hf shares edges with 2 Cu and 4 Hf, and a corner with 1 Cu. That count leaves out Cs.", "No moments survive from a start with parallel spins.", "The band gap is indirect, from Γ to the zone-boundary point k = (0, 0, 0.5). The least direct gap lies at Γ. Here k is in the reciprocal axes of the conventional cell."], "on_the_method": {"known_error": "On compounds with a large volume per atom in our tests, it missed measured formation enthalpies by 0.06 eV per atom and volumes by 1.7% on average. Its competing phases and elements may have used any of our builds. Put on one zero, their energies agreed within 0.13 meV per atom in nine of ten, but about one magnetic run in fifty ended in another state."}}, "run_times": {"relaxation_and_ground_state": ["The learned potential PET-MAD, first guess at the structure, which DFT may not use (12 atoms): 20 s on 4 vCPUs (AMD EPYC).", "r²SCAN+rVV10 single point (12 atoms, 24 k-points, spin-polarised): 8 s on 16 vCPUs (AMD EPYC).", "r²SCAN+rVV10 single point, 5 runs (12 atoms): from 15 s (36 k-points, light settings) to 51 s (100 k-points) on 4 vCPUs (Intel Xeon), summing to 2.6 min.", "r²SCAN+rVV10 relaxation (12 atoms, 63 k-points, 6 steps): 28 s on 4 vCPUs (AMD EPYC 9R45).", "r²SCAN+rVV10 single point with band energies (12 atoms, 60 k-points, bands at 118 k-points): 17 s on 16 vCPUs (AMD EPYC).", "r²SCAN+rVV10 single point with band energies (12 atoms, 60 k-points, bands at 21 k-points): 33 s on 4 vCPUs (Intel Xeon 6975P-C).", "r²SCAN+rVV10+SOC single point with band energies, 2 runs (12 atoms, 36 k-points): 21 s (bands at 12 k-points) and 22 s (with a search for the band edges over many further k-points) on 16 vCPUs (AMD EPYC).", "Together these used 34 vCPU-minutes."]}}